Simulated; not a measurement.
{"formula": "FeN", "space_group": "F-43m", "property": "magnetic ground state among collinear orders", "method": {"name": "r²SCAN", "program": "dft", "known_error": "On insulators without a U in our tests, it told rightly whether a magnet has a net moment or is an antiferromagnet in 124 of 135, missed measured ordered moments by 0.4 μB on average, and gave an order to 9 of 22 that really have none. Its competing phases and elements may have used one too. Put on one zero, their energies agreed within 0.13 meV per atom in nine of ten, but about one magnetic run in fifty ended in another state."}, "notes": ["The moments are spins alone, and a site's is that within a sphere whose radius is about 0.4 of its atom's shortest bond."], "caution": "Some of these results are doubtful; see the notes after them.", "values": {"magnetic_order": "antiferromagnetic", "kind_of_order_is_decided_in_this_method": true, "net_moment_μB_per_formula_unit": 0.0, "site_moments_μB": {"Fe": [3.18, -3.18]}, "list_of_orders": [{"order": "the ground state's order (spins opposed in 2/3 of the Fe–Fe pairs at 3.14 Å and 1/3 at 4.44 Å)", "energy_meV_per_magnetic_atom": -646}, {"order": "spins opposed in 2/3 of the Fe–Fe pairs at 3.14 Å and none at 4.44 Å", "energy_meV_per_magnetic_atom": -625}, {"order": "spins opposed in half of the Fe–Fe pairs at 3.14 Å and all at 4.44 Å", "energy_meV_per_magnetic_atom": -468}, {"order": "parallel spins", "energy_meV_per_magnetic_atom": 0}]}, "structure": {"cell": {"a": 4.441}, "sites": [["Fe", "4a", 0, 0, 0], ["N", "4c", 0.25, 0.25, 0.25]], "relaxed_in": "r²SCAN", "starting_structure": "a measured one from the Crystallography Open Database"}, "measured": ["Measurements find no magnetic order, at 4.2 K, by Mössbauer spectroscopy (Hinomura and Nasu, Hyperfine Interactions, 1998)."], "ground_state": {"method": "r²SCAN", "program": "dft", "energy_above_hull_meV_per_atom": 0}, "notes_on_the_results": {"notes": ["By their coarse meshes of k-points, the list's energies can be several meV off.", "Its volume ends 10% larger than in the measured structure from which it began, which is beyond the usual error.", "Spins are opposed in 2/3 of the Fe–Fe pairs at 3.14 Å and in 1/3 at 4.44 Å.", "This is the lowest state found from 15 collinear starts. The list's distances and energies, per Fe, are from rougher runs with fewer k-points, on one structure close to the final one. With the two compared states relaxed and with the full k-points, this state lies 261 meV per Fe below the state without moments.", "In its magnetic order, a distortion strains the crystal by up to 0.3%, which is averaged out in the structure that is given.", "Calculated moments can open a gap as narrow as this crystal's in one that is really a metal, as r²SCAN's do in TaSe₂, though a real gap may also be wider."]}}